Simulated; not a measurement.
{"formula": "Li3BN2", "space_group": "P4_2/mnm", "property": "phonon spectrum", "method": {"name": "harmonic phonons by finite displacements in r²SCAN", "program": "Our DFT code for the forces and phonopy 4.13 for the interpolation, with our own scripts for the force constants and sums", "known_error": "In our tests of r²SCAN, 11 of 136 crystals with a measured structure had an imaginary mode, and in 7 crystals whose lowest mode was at 20i to 73i cm⁻¹, VASP's lay within 9 cm⁻¹ of it."}, "notes": ["The force constants are from frozen waves at 10 distinct wavevectors, on a superlattice that is at least 16 Å across.", "The LO–TO splitting is from Born charges and ε∞ found by perturbation theory in our DFT code with r²SCAN.", "The optical frequencies at Γ are without the shift of the longitudinal modes.", "The zone's boundary is listed only where a wave doubles the cell.", "The dispersion's lines are in the reciprocal axes of the conventional cell, and run from Γ up to the wave that doubles the primitive cell. A point with * is interpolated, which is least sure for the lowest branches, and can make a real mode imaginary. At ζ = 0 the longitudinal modes have their shift for that direction.", "A negative frequency is an imaginary one.", "The remaining notes are on the crystal's structure and ground state.", "The gap in r²SCAN is typically 20 to 30% too narrow, by our tests."], "caution": "Some of these results are doubtful; see the notes after them.", "structure": {"cell": {"a": 4.631, "c": 5.183}, "sites": [["Li", "2a", 0, 0, 0], ["Li", "4d", 0, 0.5, 0.25], ["B", "2b", 0, 0, 0.5], ["N", "4f", 0.2956, 0.2956, 0]], "relaxed_in": "r²SCAN", "starting_structure": "a measured one from the Crystallography Open Database"}, "values": {"has_imaginary_modes": true, "most_imaginary_frequency_cm-1": -93, "most_imaginary_at": "M", "highest_frequency_cm-1": 1797, "optical_frequencies_at_gamma_cm-1": [99, 138, 172, 172, 260, 260, 283, 283, 336, 345, 369, 377, 377, 400, 403, 403, 431, 442, 442, 476, 476, 509, 573, 602, 602, 614, 621, 643, 643, 1080, 1092, 1724, 1724], "highest_longitudinal_frequency_at_gamma_cm-1": 1797, "frequencies_at_zone_boundary_cm-1": {"M": [-93, -93, 193, 193, 233, 233, 239, 239, 246, 246, 269, 269, 366, 366, 372, 372, 393, 393, 423, 423, 429, 429, 489, 489, 513, 513, 612, 612, 622, 622, 636, 636, 1097, 1097, 1762, 1762], "X": [30, 30, 163, 163, 184, 184, 267, 267, 304, 304, 319, 319, 351, 351, 381, 381, 390, 390, 402, 402, 454, 454, 473, 473, 529, 529, 591, 591, 620, 620, 646, 646, 1098, 1098, 1764, 1764], "Z": [76, 76, 164, 164, 174, 174, 191, 191, 305, 305, 314, 314, 402, 402, 405, 405, 425, 425, 426, 426, 435, 435, 459, 459, 530, 530, 613, 613, 627, 627, 634, 634, 1086, 1086, 1722, 1722], "A": [99, 99, 193, 193, 209, 209, 231, 231, 232, 232, 258, 258, 378, 378, 389, 389, 417, 417, 427, 427, 435, 435, 482, 482, 504, 504, 614, 614, 618, 618, 629, 629, 1091, 1091, 1764, 1764], "R": [117, 117, 157, 157, 212, 212, 252, 252, 288, 288, 331, 331, 344, 344, 408, 408, 412, 412, 438, 438, 454, 454, 456, 456, 508, 508, 604, 604, 613, 613, 619, 619, 1098, 1098, 1746, 1746]}, "dispersion_cm-1": {"(ζ, 0, 0)": {"ζ = 0": [0, 0, 0, 99, 138, 172, 209, 260, 267, 283, 283, 336, 345, 369, 377, 377, 400, 403, 403, 431, 442, 473, 476, 509, 510, 573, 602, 602, 614, 621, 643, 704, 1080, 1092, 1724, 1797], "ζ = 1/4*": [72, 73, 109, 114, 164, 200, 204, 251, 277, 292, 300, 332, 361, 365, 381, 386, 394, 397, 399, 408, 450, 460, 479, 496, 520, 546, 596, 601, 617, 621, 638, 678, 1090, 1095, 1738, 1786], "ζ = 1/2": [30, 30, 163, 163, 184, 184, 267, 267, 304, 304, 319, 319, 351, 351, 381, 381, 390, 390, 402, 402, 454, 454, 473, 473, 529, 529, 591, 591, 620, 620, 646, 646, 1098, 1098, 1764, 1764]}, "(ζ, ζ, 0)": {"ζ = 0": [0, 0, 0, 99, 138, 172, 209, 260, 267, 283, 283, 336, 345, 369, 377, 377, 400, 403, 403, 431, 442, 473, 476, 509, 510, 573, 602, 602, 614, 621, 643, 704, 1080, 1092, 1724, 1797], "ζ = 1/4": [-22, 52, 126, 142, 182, 197, 252, 260, 267, 276, 318, 325, 335, 371, 376, 388, 388, 394, 403, 414, 437, 454, 475, 512, 515, 526, 600, 608, 618, 622, 638, 646, 1088, 1104, 1741, 1784], "ζ = 1/2": [-93, -93, 193, 193, 233, 233, 239, 239, 246, 246, 269, 269, 366, 366, 372, 372, 393, 393, 423, 423, 429, 429, 489, 489, 513, 513, 612, 612, 622, 622, 636, 636, 1097, 1097, 1762, 1762]}, "(0, 0, ζ)": {"ζ = 0": [0, 0, 0, 99, 172, 172, 260, 260, 283, 283, 283, 336, 345, 369, 377, 377, 403, 403, 431, 442, 442, 476, 476, 509, 538, 573, 602, 602, 614, 643, 643, 649, 1080, 1092, 1724, 1724], "ζ = 1/4*": [74, 74, 111, 140, 144, 144, 233, 233, 297, 302, 302, 324, 373, 379, 395, 395, 404, 404, 423, 441, 441, 468, 468, 488, 531, 555, 606, 606, 623, 637, 637, 644, 1081, 1091, 1723, 1723], "ζ = 1/2": [76, 76, 164, 164, 174, 174, 191, 191, 305, 305, 314, 314, 402, 402, 405, 405, 425, 425, 426, 426, 435, 435, 459, 459, 530, 530, 613, 613, 627, 627, 634, 634, 1086, 1086, 1722, 1722]}}, "density_of_states": {"bin_width_cm-1": 100, "percent_of_modes": [3, 10, 15, 15, 22, 7, 15, 0, 0, 0, 5, 0, 0, 0, 0, 0, 0, 6], "percent_imaginary": 0.7}, "mean_frequency_cm-1": null, "zero_point_energy_meV_per_atom": null, "vibrational_entropy_J_per_K_mol_atoms": null, "isochoric_heat_capacity_J_per_K_mol_atoms": null}, "ground_state": {"method": "r²SCAN", "program": "our DFT code", "energy_above_hull_meV_per_atom": 0, "magnetic_order": "none"}, "notes_on_the_results": {"notes": ["There are imaginary modes at 2 of the 10 wavevectors that were calculated. The lowest calculated mode is 93i cm⁻¹ at M. It has 90% of its kinetic energy on Li, and moves the atoms mostly along c. Li moves furthest. So the crystal would distort at 0 K, unless zero-point motion prevents it. Heat can make such a structure stable, which harmonic phonons can't show.", "The sums over the modes don't count as values, since they need every mode to be real. With every imaginary mode, which is 0.7% of all, taken as a real one of the same size, the sums over the zone give a mean frequency of 499 cm⁻¹, a zero-point energy of 92.8 meV per atom, and at 298 K an entropy of 14.6 and a heat capacity of 16.7 J/(K·mol of atoms). The lowest gap in the spectrum runs from 573 to 590 cm⁻¹."]}, "run_times": {"this_property": ["Our DFT code, r²SCAN single point, 9 runs (12 atoms, 128 k-points): 7 to 12 s each on 4 vCPUs, summing to 92 s.", "Our DFT code, r²SCAN single point, 51 runs: from 5 s (24 atoms, 64 k-points) to 14 s (48 atoms, 32 k-points) on 16 vCPUs (AMD EPYC), summing to 8.2 min.", "Our DFT code, r²SCAN DFPT permittivity and Born charges with their ground state (12 atoms, 5×5×5 k-mesh, further k-points of its own for the field's response): 6 s on 16 vCPUs (AMD EPYC).", "phonopy, phonon spectrum and thermal properties from given force constants (12 atoms): 2 s on 4 vCPUs (AMD EPYC).", "phonopy, phonon density of states from given force constants (12 atoms): 2 s on 4 vCPUs (AMD EPYC).", "phonopy, phonon dispersion from given force constants (12 atoms): 2 s on 4 vCPUs (AMD EPYC).", "Together these used 2.3 vCPU-hours."]}}